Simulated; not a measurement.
{"formula": "Pd8SnSi2", "space_group": "C2/m", "property": "relaxed structure and formation energy", "method": {"name": "r²SCAN", "program": "dft", "known_error": "On alloys and other crystals with few anions or none in our tests, it missed measured formation enthalpies by 0.05 eV per atom and volumes by 1.5% on average. Its competing phases and elements may have used any of our builds. Put on one zero, their energies agreed within 0.13 meV per atom in nine of ten, but about one magnetic run in fifty ended in another state."}, "notes": ["A learned potential took the relaxation's first steps, and DFT finished it. No distortion of lower symmetry was looked for, except any that an order of spins or orbitals brings, so the crystal may be unstable against one.", "The values with spin–orbit coupling rest on a further run, with no atom moved. All the others leave it out.", "The hull is built from a list of measured and predicted phases of these elements, in the same method. Most of those were relaxed by a learned potential and then loosely by DFT, which in a few left the potential's cell as it was.", "In our tests the cohesive energies of 22 transition metals missed by 0.4 eV per atom on average, and a compound carries its elements' errors in proportion.", "The states at the Fermi level are averaged over about 0.1 eV.", "A label such as Pd1 counts that element's sites, in the structure's order.", "The formation energy is relative to fcc Pd (ferromagnetic in r²SCAN, unlike the real metal; the moments lower that metal by about 10 meV per Pd atom), grey Sn and diamond Si.", "Our list of phases has no other structure of this formula, so none was compared.", "r²SCAN puts grey tin, the reference for Sn, about 0.1 eV per atom too far below white tin, the metal (against the real difference in Mehl et al., arXiv:2010.07168). So a metal's formation energy can be about 0.1 eV too high for each Sn atom, as our fit to measured intermetallics also finds, with a wide scatter. That changes its energy above the hull only where elemental Sn is a competing phase."], "values": {"formation_energy_eV_per_atom": -0.571, "energy_above_hull_meV_per_atom": 39, "cohesive_energy_eV_per_atom": 4.7, "band_gap_eV": 0.0, "states_at_fermi_level_per_eV_per_atom": 0.35, "unenhanced_sommerfeld_coefficient_mJ_per_K2_per_mol_of_atoms": 0.82, "density_g_per_cm3": 10.18, "volume_Å3_per_atom": 15.22, "magnetic_order": "none", "formation_energy_with_spin_orbit_eV_per_atom": -0.566, "band_gap_with_spin_orbit_eV": 0.0, "states_at_fermi_level_with_spin_orbit_per_eV_per_atom": 0.35, "dimensions_of_bonding": 3, "is_polar": false, "nearest_neighbours_Å": {"Pd–Si": 2.39, "Pd–Sn": 2.67}, "neighbours": {"Pd1": "2 Si at 2.48 Å (104° apart), 9 Pd at 2.77 to 2.94 Å and 1 Sn at 2.81 Å", "Pd2": "3 Si (1 at 2.39 and 2 at 2.59 Å), 1 Sn at 2.74 Å and 8 Pd at 2.78 to 2.89 Å [distorted cuboctahedron]", "Pd3": "3 Si (1 at 2.41 and 2 at 2.57 Å) and 8 Pd at 2.86 to 3.03 Å", "Pd4": "1 Si at 2.40 Å, 2 Sn at 2.67 Å and 7 Pd at 2.77 to 2.91 Å", "Sn": "8 Pd (4 at 2.67, 2 at 2.74 and 2 at 2.81 Å) [distorted cube]", "Si": "9 Pd at 2.39 to 2.59 Å"}, "shortest_distances_of_other_pairs_Å": {"Sn–Sn": 3.89, "Si–Si": 3.89}, "lowest_mixture_of_other_formulas": [{"formula": "Pd5SnSi", "space_group": "P4/mmm", "share_of_atoms": 0.636, "formation_energy_eV_per_atom": -0.612, "structure_is_from": "the Materials Project"}, {"formula": "Pd3Si", "space_group": "Pnma", "share_of_atoms": 0.364, "formation_energy_eV_per_atom": -0.608, "structure_is_from": "the Materials Project"}], "energy_above_that_mixture_meV_per_atom": 39}, "structure": {"cell": {"a": 14.762, "b": 3.893, "c": 6.228, "beta": 110.69}, "sites": [["Pd", "4i", 0.096, 0, 0.4777], ["Pd", "4i", 0.1777, 0, 0.9548], ["Pd", "4i", 0.3025, 0, 0.6889], ["Pd", "4i", 0.4636, 0, 0.2511], ["Sn", "2a", 0, 0, 0], ["Si", "4i", 0.3113, 0, 0.3101]], "relaxed_in": "r²SCAN", "before_relaxation": {"source": "a calculated one from the Alexandria database", "space_group": "C2/m", "cell": {"a": 14.839, "b": 3.941, "c": 6.287, "beta": 110.98}, "sites": [["Pd", "4i", 0.0965, 0, 0.4774], ["Pd", "4i", 0.1778, 0, 0.9544], ["Pd", "4i", 0.3047, 0, 0.6932], ["Pd", "4i", 0.4635, 0, 0.2514], ["Sn", "2a", 0, 0, 0], ["Si", "4i", 0.3109, 0, 0.3118]]}}, "notes_on_the_results": {"notes": ["No lower state came from starting with parallel spins."]}, "run_times": {"relaxation_and_ground_state": ["The learned potential PET-MAD, first guess at the structure, which DFT may not use (11 atoms): 12 s on 4 vCPUs (AMD EPYC).", "r²SCAN single point, 2 runs (11 atoms): 14 s (200 k-points, light settings) and 15 s (60 k-points, spin-polarised) on 4 vCPUs (AMD EPYC).", "r²SCAN single point, 3 runs (11 atoms): from 9 s (200 k-points, spin-polarised, light settings) to 15 s (600 k-points) on 16 vCPUs (AMD EPYC), summing to 34 s.", "r²SCAN relaxation (11 atoms, 240 k-points, 6 steps): 15 s on 16 vCPUs (AMD EPYC).", "r²SCAN single point with band energies (11 atoms, 300 k-points, bands at 372 k-points): 25 s on 16 vCPUs (AMD EPYC).", "r²SCAN single point with density of states (11 atoms, 135 k-points, 1,080-point k-mesh for the density of states): 11 s on 16 vCPUs (AMD EPYC).", "r²SCAN+SOC single point with density of states (11 atoms, 135 k-points, 1,080-point k-mesh for the density of states): 51 s on 16 vCPUs (AMD EPYC).", "Together these used 39 vCPU-minutes."]}}